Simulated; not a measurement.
{"formula": "InAl2B28", "space_group": "P1", "property": "band gap", "method": {"name": "HSE06, without phonons or spin–orbit coupling, but for the values that name the coupling", "program": "dft", "known_error": "In our tests HSE06 closed several narrow gaps, of up to 0.3 eV, and an optical one of 0.75 eV. A zero can also be false where the real crystal has a lower symmetry."}, "structure": {"cell": {"a": 7.203, "b": 7.225, "c": 10.982, "alpha": 102.82, "beta": 101.19, "gamma": 111.35}, "sites": [["In", "1a", -0.0013, -0.006, -0.0028], ["In", "1a", 0.2043, 0.4801, 0.2728], ["Al", "1a", 0.5581, 0.1809, 0.6183], ["Al", "1a", 0.582, 0.4682, 0.8856], ["Al", "1a", 0.6125, 0.7595, 0.1487], ["Al", "1a", 0.9376, 0.5206, 0.5781], ["B", "1a", 0.1923, 0.25, 0.433], ["B", "1a", 0.194, 0.5948, 0.7739], ["B", "1a", 0.1925, 0.0937, 0.274], ["B", "1a", 0.1956, 0.7522, 0.9312], ["B", "1a", 0.2139, 0.1076, 0.5481], ["B", "1a", 0.2155, 0.3562, 0.7977], ["B", "1a", 0.2172, 0.6083, 0.0472], ["B", "1a", 0.2223, 0.8642, 0.299], ["B", "1a", 0.23, 0.3664, 0.9651], ["B", "1a", 0.2355, 0.8709, 0.4667], ["B", "1a", 0.3482, 0.6053, 0.9265], ["B", "1a", 0.3526, 0.1111, 0.4241], ["B", "1a", 0.3624, 0.2737, 0.708], ["B", "1a", 0.3626, 0.6733, 0.6777], ["B", "1a", 0.3667, 0.5182, 0.5238], ["B", "1a", 0.3635, 0.7775, 0.2087], ["B", "1a", 0.3697, 0.0158, 0.0238], ["B", "1a", 0.371, 0.1768, 0.1834], ["B", "1a", 0.3994, 0.2822, 0.0499], ["B", "1a", 0.4024, 0.7863, 0.5499], ["B", "1a", 0.5047, 0.0149, 0.179], ["B", "1a", 0.5061, 0.5133, 0.6769], ["B", "1a", 0.5546, 0.1848, 0.9674], ["B", "1a", 0.5582, 0.9361, 0.7193], ["B", "1a", 0.5583, 0.436, 0.2187], ["B", "1a", 0.564, 0.6933, 0.4705], ["B", "1a", 0.5624, 0.1729, 0.8075], ["B", "1a", 0.5671, 0.6742, 0.3112], ["B", "1a", 0.6186, 0.7804, 0.9589], ["B", "1a", 0.6228, 0.5216, 0.5492], ["B", "1a", 0.6224, 0.7661, 0.7973], ["B", "1a", 0.6263, 0.0199, 0.0499], ["B", "1a", 0.6277, 0.2836, 0.459], ["B", "1a", 0.6301, 0.2682, 0.3001], ["B", "1a", 0.679, 0.4395, 0.092], ["B", "1a", 0.6836, 0.9453, 0.5893], ["B", "1a", 0.7844, 0.1704, 0.2189], ["B", "1a", 0.7872, 0.6776, 0.7178], ["B", "1a", 0.8169, 0.2783, 0.085], ["B", "1a", 0.8206, 0.1857, 0.5561], ["B", "1a", 0.8186, 0.4379, 0.2442], ["B", "1a", 0.822, 0.6792, 0.0601], ["B", "1a", 0.8182, 0.9417, 0.7443], ["B", "1a", 0.8214, 0.7851, 0.5883], ["B", "1a", 0.8333, 0.3493, 0.8393], ["B", "1a", 0.8347, 0.849, 0.3457], ["B", "1a", 0.9512, 0.0866, 0.3031], ["B", "1a", 0.9566, 0.592, 0.8019], ["B", "1a", 0.9648, 0.098, 0.4694], ["B", "1a", 0.9677, 0.5943, 0.9684], ["B", "1a", 0.9678, 0.3475, 0.7208], ["B", "1a", 0.9702, 0.8477, 0.2231], ["B", "1a", 0.9898, 0.2055, 0.8338], ["B", "1a", 0.9903, 0.3639, 0.992], ["B", "1a", 0.9933, 0.7065, 0.3371], ["B", "1a", 0.9957, 0.8597, 0.495]], "relaxed_in": "r²SCAN", "starting_structure": "a guess, made by putting other elements into another crystal's structure, and relaxing or resizing it with learned potentials"}, "values": {"band_gap_eV": 0.0, "band_gap_with_spin_orbit_eV": 0.0}, "ground_state": {"method": "r²SCAN", "program": "dft", "energy_above_hull_meV_per_atom": 9, "band_gap_eV": 0.0, "magnetic_order": "none"}, "notes_on_the_results": {"notes": ["When HSE06 is made self-consistent with spin–orbit coupling, there is still no gap.", "The remaining notes are on the crystal's structure and ground state.", "The ground state's Fermi level lies about 0.5 eV above a gap of about 0.5 eV, with 2 electrons between them for every 62 atoms."]}, "run_times": {"this_property": ["HSE06 single point with band energies (62 atoms, 36 k-points, bands at 12 k-points): 12 min on 32 vCPUs (AMD EPYC).", "r²SCAN+SOC single point with band energies (62 atoms, 60 k-points, with a search for the band edges over many further k-points): 2.9 min on 16 vCPUs (AMD EPYC).", "HSE06+SOC single point with band energies (62 atoms, 36 k-points, bands at 4 k-points): 32 min on 8 vCPUs (AMD EPYC).", "Together these used 12 vCPU-hours."]}}